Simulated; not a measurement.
{"material": "amorphous Hf₀.₈Si₀.₂O₁.₇₁N₀.₁₉ on GaN", "family": "amorphous insulators on GaN and silicon carbide", "design": {"channel": "GaN", "host": "Hf", "guest": "Si", "share": 0.2, "nitrogen": 0.1}, "what": "one periodic stack of amorphous Hf₀.₈Si₀.₂O₁.₇₁N₀.₁₉ and GaN(0001), with two interfaces", "formula": "Ga120Hf30H18N128O73Si8", "method": "Quenched from the melt with the learned potential PET-MAD, and partly relaxed in r²SCAN with the channel's inner planes held. The barriers use this stack's line-up, HSE06 edges for the channel, and dielectric-dependent PBE0 edges for the vibrating glass. The channel is two mirrored halves, whose backs are capped with hydrogen and face each other across a gap.", "check_against_measurements": {"summary": "Barriers for holes were compared with 18 photoemission values from three groups, mostly of simple oxides on GaN. A change of insulator within one group's values was 0.63 eV off, against 1.03 eV for predicting no change, but among the metal oxides alone it was hardly better than predicting no change. Barriers for electrons failed the same check (1.6 eV off, no better than no change), and oxynitrides, the interface's own dipole and the other properties are unchecked.", "properties": {"barrier for holes": {"bar": "missed, with an error in a change of 0.63 eV, where 0.5 was allowed and predicting no change gives 1.03", "least_change_taken_as_resolved": "0.65 eV"}}, "failed": {"barrier for electrons": "an error in a change of 1.63 eV, against a bar of 0.50 and 1.60 for predicting no change"}}, "known_limit": "Against 12 measured cases on GaN and SiC, ten of this method's conduction edges were within about 0.8 eV, as often high as low. MgO's was about 3 eV too low, and that of an oxide of Al and Ti 1.5 eV too high. So a change in the barrier for electrons between insulators was no better than predicting none.", "caveats": ["By our own rule, a cell is partly crystallised if its cations' strongest Bragg peak is over half a perfect crystal's. Glassy ones have 0.15 to 0.4 of it, and some lie between.", "The hybrid's gaps of these glasses can miss those of real films by about 2 eV either way. Silica's is 9.9 eV against a measured 8.9 (Afanas'ev and Stesmans, 2000), and MgO's barriers on GaN are 2.3 eV for holes and 0.1 for electrons, against a measured 1.2 and 2.8 (Supardan and colleagues, 2019)."], "against_photoemission": "This very pair wasn't compared. In the check's HfO₂ on GaN, the barrier for holes is 0.31 eV above the median of 2 series of measurements (whose values span 1.3 eV). Nitrogen moves the valence edge, and this design may miss by another amount.", "quench_ps": 13.8, "partly_crystallised": false, "strongest_bragg_peak_of_the_cations": 0.187, "barriers_ev": {"electrons": 1.899, "holes": 0.743}, "r2scan_gap_at_one_k_point_ev": 2.055, "largest_force_left_ev_angstrom": 0.043, "structure_from_learned_potential": {"lattice_angstrom": [[9.567, 5.524, 0.0], [-9.567, 5.524, 0.0], [0.0, 0.0, 47.079]], "sites_fractional": [["Ga", 0.9904, 0.4985, 0.5943], ["Ga", 0.1589, 0.824, 0.5932], ["Ga", 0.9932, 0.999, 0.5954], ["Ga", 0.162, 0.3366, 0.5951], ["Ga", 0.3339, 0.67, 0.5955], ["Ga", 0.3239, 0.1629, 0.6], ["Ga", 0.492, 0.4982, 0.5968], ["Ga", 0.6617, 0.8344, 0.5936], ["Ga", 0.4968, 0.9989, 0.5942], ["Ga", 0.6587, 0.331, 0.5971], ["Ga", 0.8289, 0.6663, 0.5964], ["Ga", 0.8295, 0.1707, 0.5951], ["N", 0.1639, 0.6607, 0.5811], ["N", 0.3269, 0.999, 0.5832], ["N", 0.1613, 0.1657, 0.5836], ["N", 0.3297, 0.501, 0.582], ["N", 0.4974, 0.8343, 0.5809], ["N", 0.4898, 0.3285, 0.5839], ["N", 0.6605, 0.6644, 0.5829], ["N", 0.8302, 0.0029, 0.5818], ["N", 0.6603, 0.167, 0.5818], ["N", 0.8205, 0.4981, 0.5816], ["N", 0.9951, 0.8331, 0.5821], ["N", 0.9968, 0.3352, 0.5815], ["Ga", 0.1667, 0.6653, 0.5401], ["Ga", 0.3328, 0.0011, 0.5412], ["Ga", 0.1669, 0.1666, 0.5414], ["Ga", 0.3333, 0.5003, 0.5408], ["Ga", 0.4994, 0.8333, 0.5399], ["Ga", 0.4985, 0.3323, 0.5419], ["Ga", 0.6657, 0.6654, 0.5411], ["Ga", 0.8333, 0.001, 0.5404], ["Ga", 0.666, 0.1673, 0.5406], ["Ga", 0.8308, 0.4995, 0.5406], ["Ga", 0.9989, 0.8331, 0.5405], ["Ga", 0.0, 0.3338, 0.5404], ["N", 0.0, 0.5, 0.5272], ["N", 0.1667, 0.8333, 0.5272], ["N", 0.0, 0.0, 0.5272], ["N", 0.1667, 0.3333, 0.5272], ["N", 0.3333, 0.6667, 0.5272], ["N", 0.3333, 0.1667, 0.5272], ["N", 0.5, 0.5, 0.5272], ["N", 0.6667, 0.8333, 0.5272], ["N", 0.5, 0.0, 0.5272], ["N", 0.6667, 0.3333, 0.5272], ["N", 0.8333, 0.6667, 0.5272], ["N", 0.8333, 0.1667, 0.5272], ["Ga", 0.0, 0.5, 0.4856], ["Ga", 0.1667, 0.8333, 0.4856], ["Ga", 0.0, 0.0, 0.4856], ["Ga", 0.1667, 0.3333, 0.4856], ["Ga", 0.3333, 0.6667, 0.4856], ["Ga", 0.3333, 0.1667, 0.4856], ["Ga", 0.5, 0.5, 0.4856], ["Ga", 0.6667, 0.8333, 0.4856], ["Ga", 0.5, 0.0, 0.4856], ["Ga", 0.6667, 0.3333, 0.4856], ["Ga", 0.8333, 0.6667, 0.4856], ["Ga", 0.8333, 0.1667, 0.4856], ["N", 0.1667, 0.6667, 0.472], ["N", 0.3333, 1.0, 0.472], ["N", 0.1667, 0.1667, 0.472], ["N", 0.3333, 0.5, 0.472], ["N", 0.5, 0.8333, 0.472], ["N", 0.5, 0.3333, 0.472], ["N", 0.6667, 0.6667, 0.472], ["N", 0.8333, 1.0, 0.472], ["N", 0.6667, 0.1667, 0.472], ["N", 0.8333, 0.5, 0.472], ["N", 0.0, 0.8333, 0.472], ["N", 1.0, 0.3333, 0.472], ["Ga", 0.1667, 0.6667, 0.4305], ["Ga", 0.3333, 1.0, 0.4305], ["Ga", 0.1667, 0.1667, 0.4305], ["Ga", 0.3333, 0.5, 0.4305], ["Ga", 0.5, 0.8333, 0.4305], ["Ga", 0.5, 0.3333, 0.4305], ["Ga", 0.6667, 0.6667, 0.4305], ["Ga", 0.8333, 1.0, 0.4305], ["Ga", 0.6667, 0.1667, 0.4305], ["Ga", 0.8333, 0.5, 0.4305], ["Ga", 0.0, 0.8333, 0.4305], ["Ga", 1.0, 0.3333, 0.4305], ["N", 0.0, 0.5, 0.4169], ["N", 0.1667, 0.8333, 0.4169], ["N", 0.0, 0.0, 0.4169], ["N", 0.1667, 0.3333, 0.4169], ["N", 0.3333, 0.6667, 0.4169], ["N", 0.3333, 0.1667, 0.4169], ["N", 0.5, 0.5, 0.4169], ["N", 0.6667, 0.8333, 0.4169], ["N", 0.5, 0.0, 0.4169], ["N", 0.6667, 0.3333, 0.4169], ["N", 0.8333, 0.6667, 0.4169], ["N", 0.8333, 0.1667, 0.4169], ["Ga", 0.0, 0.5, 0.3753], ["Ga", 0.1667, 0.8333, 0.3753], ["Ga", 0.0, 0.0, 0.3753], ["Ga", 0.1667, 0.3333, 0.3753], ["Ga", 0.3333, 0.6667, 0.3753], ["Ga", 0.3333, 0.1667, 0.3753], ["Ga", 0.5, 0.5, 0.3753], ["Ga", 0.6667, 0.8333, 0.3753], ["Ga", 0.5, 0.0, 0.3753], ["Ga", 0.6667, 0.3333, 0.3753], ["Ga", 0.8333, 0.6667, 0.3753], ["Ga", 0.8333, 0.1667, 0.3753], ["N", 0.1667, 0.6667, 0.3617], ["N", 0.3333, 1.0, 0.3617], ["N", 0.1667, 0.1667, 0.3617], ["N", 0.3333, 0.5, 0.3617], ["N", 0.5, 0.8333, 0.3617], ["N", 0.5, 0.3333, 0.3617], ["N", 0.6667, 0.6667, 0.3617], ["N", 0.8333, 1.0, 0.3617], ["N", 0.6667, 0.1667, 0.3617], ["N", 0.8333, 0.5, 0.3617], ["N", 0.0, 0.8333, 0.3617], ["N", 1.0, 0.3333, 0.3617], ["H", 0.3333, 1.0, 0.34], ["H", 0.1667, 0.1667, 0.34], ["H", 0.3333, 0.5, 0.34], ["H", 0.5, 0.8333, 0.34], ["H", 0.6667, 0.6667, 0.34], ["H", 0.6667, 0.1667, 0.34], ["H", 0.8333, 0.5, 0.34], ["H", 0.0, 0.8333, 0.34], ["H", 1.0, 0.3333, 0.34], ["Ga", 0.9975, 0.4956, 0.998], ["Ga", 0.1667, 0.8329, 0.0068], ["Ga", 0.9968, 0.0017, 0.9984], ["Ga", 0.1659, 0.3321, 0.9979], ["Ga", 0.338, 0.6722, 0.9984], ["Ga", 0.3319, 0.1684, 0.0004], ["Ga", 0.5013, 0.503, 0.0006], ["Ga", 0.6653, 0.8348, 0.9981], ["Ga", 0.503, 0.9999, 0.0005], ["Ga", 0.6668, 0.3334, 0.0013], ["Ga", 0.8339, 0.6669, 0.0004], ["Ga", 0.8351, 0.1652, 0.0023], ["N", 0.1653, 0.6643, 0.0131], ["N", 0.3343, 0.0017, 0.0134], ["N", 0.1657, 0.1677, 0.0134], ["N", 0.3318, 0.5005, 0.0123], ["N", 0.5005, 0.8327, 0.0145], ["N", 0.5, 0.3342, 0.0138], ["N", 0.6675, 0.6695, 0.0137], ["N", 0.8301, 0.9961, 0.0143], ["N", 0.6668, 0.1675, 0.0143], ["N", 0.8349, 0.5005, 0.0135], ["N", 0.0009, 0.8362, 0.0135], ["N", 0.0031, 0.3336, 0.0139], ["Ga", 0.1667, 0.6642, 0.0554], ["Ga", 0.3353, 0.0019, 0.0558], ["Ga", 0.166, 0.1673, 0.0547], ["Ga", 0.3326, 0.4997, 0.0544], ["Ga", 0.5006, 0.8327, 0.0551], ["Ga", 0.5003, 0.3339, 0.0553], ["Ga", 0.6665, 0.6678, 0.0549], ["Ga", 0.8324, 0.9986, 0.0551], ["Ga", 0.6669, 0.1667, 0.0555], ["Ga", 0.8341, 0.5002, 0.0549], ["Ga", 0.9985, 0.8342, 0.0556], ["Ga", 0.0012, 0.3335, 0.055], ["N", 0.0, 0.5, 0.0688], ["N", 0.1667, 0.8333, 0.0688], ["N", 0.0, 0.0, 0.0688], ["N", 0.1667, 0.3333, 0.0688], ["N", 0.3333, 0.6667, 0.0688], ["N", 0.3333, 0.1667, 0.0688], ["N", 0.5, 0.5, 0.0688], ["N", 0.6667, 0.8333, 0.0688], ["N", 0.5, 0.0, 0.0688], ["N", 0.6667, 0.3333, 0.0688], ["N", 0.8333, 0.6667, 0.0688], ["N", 0.8333, 0.1667, 0.0688], ["Ga", 0.0, 0.5, 0.1103], ["Ga", 0.1667, 0.8333, 0.1103], ["Ga", 0.0, 0.0, 0.1103], ["Ga", 0.1667, 0.3333, 0.1103], ["Ga", 0.3333, 0.6667, 0.1103], ["Ga", 0.3333, 0.1667, 0.1103], ["Ga", 0.5, 0.5, 0.1103], ["Ga", 0.6667, 0.8333, 0.1103], ["Ga", 0.5, 0.0, 0.1103], ["Ga", 0.6667, 0.3333, 0.1103], ["Ga", 0.8333, 0.6667, 0.1103], ["Ga", 0.8333, 0.1667, 0.1103], ["N", 0.1667, 0.6667, 0.1239], ["N", 0.3333, 1.0, 0.1239], ["N", 0.1667, 0.1667, 0.1239], ["N", 0.3333, 0.5, 0.1239], ["N", 0.5, 0.8333, 0.1239], ["N", 0.5, 0.3333, 0.1239], ["N", 0.6667, 0.6667, 0.1239], ["N", 0.8333, 1.0, 0.1239], ["N", 0.6667, 0.1667, 0.1239], ["N", 0.8333, 0.5, 0.1239], ["N", 0.0, 0.8333, 0.1239], ["N", 1.0, 0.3333, 0.1239], ["Ga", 0.1667, 0.6667, 0.1655], ["Ga", 0.3333, 1.0, 0.1655], ["Ga", 0.1667, 0.1667, 0.1655], ["Ga", 0.3333, 0.5, 0.1655], ["Ga", 0.5, 0.8333, 0.1655], ["Ga", 0.5, 0.3333, 0.1655], ["Ga", 0.6667, 0.6667, 0.1655], ["Ga", 0.8333, 1.0, 0.1655], ["Ga", 0.6667, 0.1667, 0.1655], ["Ga", 0.8333, 0.5, 0.1655], ["Ga", 0.0, 0.8333, 0.1655], ["Ga", 1.0, 0.3333, 0.1655], ["N", 0.0, 0.5, 0.1791], ["N", 0.1667, 0.8333, 0.1791], ["N", 0.0, 0.0, 0.1791], ["N", 0.1667, 0.3333, 0.1791], ["N", 0.3333, 0.6667, 0.1791], ["N", 0.3333, 0.1667, 0.1791], ["N", 0.5, 0.5, 0.1791], ["N", 0.6667, 0.8333, 0.1791], ["N", 0.5, 0.0, 0.1791], ["N", 0.6667, 0.3333, 0.1791], ["N", 0.8333, 0.6667, 0.1791], ["N", 0.8333, 0.1667, 0.1791], ["Ga", 0.0, 0.5, 0.2207], ["Ga", 0.1667, 0.8333, 0.2207], ["Ga", 0.0, 0.0, 0.2207], ["Ga", 0.1667, 0.3333, 0.2207], ["Ga", 0.3333, 0.6667, 0.2207], ["Ga", 0.3333, 0.1667, 0.2207], ["Ga", 0.5, 0.5, 0.2207], ["Ga", 0.6667, 0.8333, 0.2207], ["Ga", 0.5, 0.0, 0.2207], ["Ga", 0.6667, 0.3333, 0.2207], ["Ga", 0.8333, 0.6667, 0.2207], ["Ga", 0.8333, 0.1667, 0.2207], ["N", 0.1667, 0.6667, 0.2343], ["N", 0.3333, 1.0, 0.2343], ["N", 0.1667, 0.1667, 0.2343], ["N", 0.3333, 0.5, 0.2343], ["N", 0.5, 0.8333, 0.2343], ["N", 0.5, 0.3333, 0.2343], ["N", 0.6667, 0.6667, 0.2343], ["N", 0.8333, 1.0, 0.2343], ["N", 0.6667, 0.1667, 0.2343], ["N", 0.8333, 0.5, 0.2343], ["N", 0.0, 0.8333, 0.2343], ["N", 1.0, 0.3333, 0.2343], ["H", 0.3333, 1.0, 0.2559], ["H", 0.1667, 0.1667, 0.2559], ["H", 0.3333, 0.5, 0.2559], ["H", 0.5, 0.8333, 0.2559], ["H", 0.6667, 0.6667, 0.2559], ["H", 0.6667, 0.1667, 0.2559], ["H", 0.8333, 0.5, 0.2559], ["H", 0.0, 0.8333, 0.2559], ["H", 1.0, 0.3333, 0.2559], ["O", 0.8277, 0.2129, 0.6319], ["O", 0.6517, 0.6724, 0.7264], ["O", 0.5268, 0.4748, 0.806], ["Hf", 0.5373, 0.8763, 0.6657], ["O", 0.8357, 0.2897, 0.8055], ["N", 0.349, 0.8935, 0.7853], ["Si", 0.4428, 0.0639, 0.7083], ["Hf", 0.5876, 0.04, 0.8832], ["O", 0.153, 0.5647, 0.6727], ["Hf", 0.7377, 0.244, 0.6631], ["O", 0.0365, 0.0235, 0.6926], ["N", 0.9932, 0.0261, 0.9597], ["Hf", 0.6941, 0.6739, 0.9384], ["Hf", 0.4269, 0.6151, 0.7314], ["N", 0.996, 0.4671, 0.9585], ["O", 0.9887, 0.1845, 0.7876], ["O", 0.9653, 0.2903, 0.7381], ["Hf", 0.5024, 0.3411, 0.9378], ["Si", 0.7315, 0.6628, 0.697], ["Hf", 0.9887, 0.8152, 0.7845], ["N", 0.3004, 0.1414, 0.642], ["O", 0.6354, 0.9275, 0.8578], ["O", 0.5371, 0.7366, 0.7682], ["Hf", 0.7369, 0.8296, 0.7583], ["O", 0.9999, 0.5318, 0.8563], ["Hf", 0.6896, 0.3848, 0.8796], ["O", 0.1433, 0.5756, 0.9033], ["N", 0.6484, 0.8344, 0.9565], ["O", 0.6838, 0.8519, 0.6332], ["O", 0.8098, 0.8346, 0.9106], ["O", 0.0653, 0.6022, 0.7303], ["Si", 0.8405, 0.1472, 0.8028], ["O", 0.628, 0.5122, 0.6837], ["Hf", 0.9968, 0.9035, 0.8914], ["O", 0.1372, 0.8547, 0.7531], ["O", 0.1923, 0.0268, 0.9068], ["O", 0.7563, 0.9807, 0.7349], ["O", 0.8921, 0.6896, 0.6976], ["O", 0.0198, 0.2502, 0.6849], ["O", 0.4537, 0.6727, 0.6883], ["O", 0.4646, 0.4797, 0.636], ["O", 0.3431, 0.299, 0.9114], ["O", 0.5109, 0.8816, 0.9131], ["O", 0.662, 0.3231, 0.9611], ["Si", 0.0136, 0.5818, 0.8893], ["Si", 0.4955, 0.8452, 0.9466], ["Hf", 0.5112, 0.9143, 0.7652], ["O", 0.2926, 0.0489, 0.72], ["O", 0.6943, 0.0566, 0.6789], ["O", 0.8677, 0.4521, 0.9045], ["Si", 0.5945, 0.504, 0.8372], ["O", 0.5091, 0.3734, 0.8594], ["Hf", 0.1607, 0.1607, 0.9356], ["O", 0.6453, 0.5096, 0.9126], ["O", 0.0045, 0.7238, 0.8915], ["O", 0.1806, 0.344, 0.9563], ["O", 0.0001, 0.096, 0.9064], ["O", 0.3607, 0.7505, 0.7399], ["O", 0.8845, 0.0888, 0.8315], ["O", 0.159, 0.7927, 0.6317], ["Hf", 0.3505, 0.1664, 0.8798], ["Hf", 0.3026, 0.9562, 0.6532], ["O", 0.3819, 0.4388, 0.7587], ["O", 0.1673, 0.3432, 0.6348], ["Hf", 0.8128, 0.3093, 0.9396], ["O", 0.5046, 0.0646, 0.7406], ["O", 0.2076, 0.1591, 0.8534], ["O", 0.2292, 0.466, 0.7231], ["O", 0.3792, 0.6855, 0.6341], ["Hf", 0.3154, 0.0372, 0.766], ["O", 0.1411, 0.0039, 0.7972], ["Si", 0.8178, 0.8438, 0.6465], ["O", 0.8337, 0.1661, 0.9632], ["Si", 0.4021, 0.362, 0.7864], ["O", 0.8409, 0.7168, 0.6353], ["N", 0.4113, 0.9301, 0.6868], ["O", 0.8765, 0.4208, 0.6837], ["O", 0.5521, 0.2379, 0.9069], ["N", 0.998, 0.6448, 0.7939], ["O", 0.4249, 0.2334, 0.7793], ["Hf", 0.1752, 0.6821, 0.7658], ["O", 0.9109, 0.8305, 0.7459], ["O", 0.9434, 0.9112, 0.8513], ["O", 0.818, 0.8309, 0.7981], ["O", 0.138, 0.8348, 0.6806], ["O", 0.95, 0.5224, 0.6303], ["Hf", 0.9463, 0.1166, 0.7184], ["O", 0.5258, 0.5089, 0.9612], ["Hf", 0.0419, 0.4419, 0.7081], ["Hf", 0.4866, 0.3432, 0.6626], ["O", 0.6994, 0.2346, 0.8628], ["O", 0.2438, 0.2983, 0.8002], ["O", 0.6359, 0.6597, 0.8464], ["O", 0.6993, 0.0103, 0.7903], ["O", 0.4116, 0.0338, 0.8703], ["Hf", 0.0107, 0.6318, 0.6636], ["O", 0.4809, 0.9738, 0.6336], ["O", 0.3115, 0.3403, 0.6794], ["O", 0.7595, 0.8058, 0.6792], ["O", 0.533, 0.2083, 0.6892], ["N", 0.3461, 0.6922, 0.9581], ["Hf", 0.1344, 0.1808, 0.6613], ["O", 0.8354, 0.6799, 0.9619], ["O", 0.1641, 0.5103, 0.78], ["O", 0.1048, 0.1524, 0.7421], ["O", 0.963, 0.9929, 0.6369], ["O", 0.3343, 0.1878, 0.9614], ["O", 0.6293, 0.3138, 0.6371], ["Hf", 0.1809, 0.5219, 0.9407], ["Hf", 0.833, 0.0174, 0.9346], ["Hf", 0.3122, 0.5233, 0.6599], ["O", 0.7429, 0.4977, 0.8376], ["Hf", 0.1502, 0.3381, 0.762], ["O", 0.5022, 0.9803, 0.9625], ["Hf", 0.749, 0.8658, 0.8386], ["Hf", 0.0677, 0.8841, 0.7139], ["O", 0.7611, 0.1411, 0.913], ["Hf", 0.0871, 0.1204, 0.8212], ["Hf", 0.9025, 0.4814, 0.8202]]}, "structure_after_r2scan": {"lattice_angstrom": [[9.567, 5.524, 0.0], [-9.567, 5.524, 0.0], [0.0, 0.0, 47.079]], "sites_fractional": [["Ga", 0.993, 0.4984, 0.5949], ["Ga", 0.1617, 0.8236, 0.594], ["Ga", 0.9954, 0.998, 0.5954], ["Ga", 0.1642, 0.3351, 0.5955], ["Ga", 0.3361, 0.668, 0.5958], ["Ga", 0.3268, 0.1609, 0.6002], ["Ga", 0.4947, 0.4965, 0.5968], ["Ga", 0.6639, 0.8333, 0.5938], ["Ga", 0.4998, 0.9973, 0.5949], ["Ga", 0.6611, 0.3294, 0.5972], ["Ga", 0.8309, 0.6654, 0.5962], ["Ga", 0.8317, 0.1696, 0.5953], ["N", 0.1664, 0.6605, 0.5814], ["N", 0.3301, 0.9975, 0.5834], ["N", 0.1636, 0.1646, 0.5838], ["N", 0.3318, 0.4994, 0.5821], ["N", 0.4995, 0.833, 0.5811], ["N", 0.4926, 0.3273, 0.5838], ["N", 0.6624, 0.6638, 0.5827], ["N", 0.8322, 0.0019, 0.5818], ["N", 0.6624, 0.1657, 0.582], ["N", 0.8232, 0.4972, 0.5819], ["N", 0.9982, 0.8325, 0.5822], ["N", 0.9991, 0.3349, 0.5818], ["Ga", 0.167, 0.6653, 0.5405], ["Ga", 0.3333, 0.0009, 0.5415], ["Ga", 0.1672, 0.1665, 0.5416], ["Ga", 0.3335, 0.5002, 0.5409], ["Ga", 0.4996, 0.8333, 0.5402], ["Ga", 0.4988, 0.3321, 0.542], ["Ga", 0.6658, 0.6654, 0.5411], ["Ga", 0.8336, 0.0009, 0.5405], ["Ga", 0.6661, 0.1671, 0.5408], ["Ga", 0.8312, 0.4994, 0.5408], ["Ga", 0.9995, 0.8332, 0.5407], ["Ga", 0.0003, 0.3339, 0.5407], ["N", 0.0, 0.5, 0.5272], ["N", 0.1667, 0.8333, 0.5272], ["N", 0.0, 0.0, 0.5272], ["N", 0.1667, 0.3333, 0.5272], ["N", 0.3333, 0.6667, 0.5272], ["N", 0.3333, 0.1667, 0.5272], ["N", 0.5, 0.5, 0.5272], ["N", 0.6667, 0.8333, 0.5272], ["N", 0.5, 0.0, 0.5272], ["N", 0.6667, 0.3333, 0.5272], ["N", 0.8333, 0.6667, 0.5272], ["N", 0.8333, 0.1667, 0.5272], ["Ga", 0.0, 0.5, 0.4856], ["Ga", 0.1667, 0.8333, 0.4856], ["Ga", 0.0, 0.0, 0.4856], ["Ga", 0.1667, 0.3333, 0.4856], ["Ga", 0.3333, 0.6667, 0.4856], ["Ga", 0.3333, 0.1667, 0.4856], ["Ga", 0.5, 0.5, 0.4856], ["Ga", 0.6667, 0.8333, 0.4856], ["Ga", 0.5, 0.0, 0.4856], ["Ga", 0.6667, 0.3333, 0.4856], ["Ga", 0.8333, 0.6667, 0.4856], ["Ga", 0.8333, 0.1667, 0.4856], ["N", 0.1667, 0.6667, 0.472], ["N", 0.3333, 1.0, 0.472], ["N", 0.1667, 0.1667, 0.472], ["N", 0.3333, 0.5, 0.472], ["N", 0.5, 0.8333, 0.472], ["N", 0.5, 0.3333, 0.472], ["N", 0.6667, 0.6667, 0.472], ["N", 0.8333, 1.0, 0.472], ["N", 0.6667, 0.1667, 0.472], ["N", 0.8333, 0.5, 0.472], ["N", 0.0, 0.8333, 0.472], ["N", 1.0, 0.3333, 0.472], ["Ga", 0.1667, 0.6667, 0.4305], ["Ga", 0.3333, 1.0, 0.4305], ["Ga", 0.1667, 0.1667, 0.4305], ["Ga", 0.3333, 0.5, 0.4305], ["Ga", 0.5, 0.8333, 0.4305], ["Ga", 0.5, 0.3333, 0.4305], ["Ga", 0.6667, 0.6667, 0.4305], ["Ga", 0.8333, 1.0, 0.4305], ["Ga", 0.6667, 0.1667, 0.4305], ["Ga", 0.8333, 0.5, 0.4305], ["Ga", 0.0, 0.8333, 0.4305], ["Ga", 1.0, 0.3333, 0.4305], ["N", 0.0, 0.5, 0.4169], ["N", 0.1667, 0.8333, 0.4169], ["N", 0.0, 0.0, 0.4169], ["N", 0.1667, 0.3333, 0.4169], ["N", 0.3333, 0.6667, 0.4169], ["N", 0.3333, 0.1667, 0.4169], ["N", 0.5, 0.5, 0.4169], ["N", 0.6667, 0.8333, 0.4169], ["N", 0.5, 0.0, 0.4169], ["N", 0.6667, 0.3333, 0.4169], ["N", 0.8333, 0.6667, 0.4169], ["N", 0.8333, 0.1667, 0.4169], ["Ga", 0.0, 0.5, 0.3753], ["Ga", 0.1667, 0.8333, 0.3753], ["Ga", 0.0, 0.0, 0.3753], ["Ga", 0.1667, 0.3333, 0.3753], ["Ga", 0.3333, 0.6667, 0.3753], ["Ga", 0.3333, 0.1667, 0.3753], ["Ga", 0.5, 0.5, 0.3753], ["Ga", 0.6667, 0.8333, 0.3753], ["Ga", 0.5, 0.0, 0.3753], ["Ga", 0.6667, 0.3333, 0.3753], ["Ga", 0.8333, 0.6667, 0.3753], ["Ga", 0.8333, 0.1667, 0.3753], ["N", 0.1667, 0.6667, 0.3617], ["N", 0.3333, 1.0, 0.3617], ["N", 0.1667, 0.1667, 0.3617], ["N", 0.3333, 0.5, 0.3617], ["N", 0.5, 0.8333, 0.3617], ["N", 0.5, 0.3333, 0.3617], ["N", 0.6667, 0.6667, 0.3617], ["N", 0.8333, 1.0, 0.3617], ["N", 0.6667, 0.1667, 0.3617], ["N", 0.8333, 0.5, 0.3617], ["N", 0.0, 0.8333, 0.3617], ["N", 1.0, 0.3333, 0.3617], ["H", 0.3333, 1.0, 0.34], ["H", 0.1667, 0.1667, 0.34], ["H", 0.3333, 0.5, 0.34], ["H", 0.5, 0.8333, 0.34], ["H", 0.6667, 0.6667, 0.34], ["H", 0.6667, 0.1667, 0.34], ["H", 0.8333, 0.5, 0.34], ["H", 0.0, 0.8333, 0.34], ["H", 1.0, 0.3333, 0.34], ["Ga", 0.0016, 0.4972, 0.9979], ["Ga", 0.1692, 0.8345, 0.0064], ["Ga", 0.0007, 0.0042, 0.9981], ["Ga", 0.1692, 0.3339, 0.9977], ["Ga", 0.342, 0.6743, 0.9983], ["Ga", 0.3356, 0.1704, 0.0004], ["Ga", 0.5048, 0.5047, 0.0003], ["Ga", 0.6688, 0.8362, 0.9981], ["Ga", 0.5057, 0.0008, 0.0005], ["Ga", 0.6703, 0.3347, 0.0013], ["Ga", 0.8372, 0.6687, 0.0006], ["Ga", 0.8379, 0.1665, 0.0022], ["N", 0.169, 0.6663, 0.013], ["N", 0.3373, 0.0032, 0.0133], ["N", 0.1697, 0.1703, 0.0134], ["N", 0.3352, 0.5022, 0.0122], ["N", 0.5039, 0.8343, 0.0146], ["N", 0.5039, 0.3362, 0.0137], ["N", 0.6706, 0.6708, 0.0137], ["N", 0.8335, 0.9981, 0.0142], ["N", 0.6696, 0.1686, 0.0143], ["N", 0.8383, 0.5019, 0.0134], ["N", 0.0037, 0.838, 0.0136], ["N", 0.0062, 0.3347, 0.0139], ["Ga", 0.1669, 0.6644, 0.0552], ["Ga", 0.3355, 0.0021, 0.0556], ["Ga", 0.1664, 0.1677, 0.0546], ["Ga", 0.333, 0.4997, 0.0542], ["Ga", 0.501, 0.8329, 0.0551], ["Ga", 0.5007, 0.3343, 0.0551], ["Ga", 0.6668, 0.6679, 0.0548], ["Ga", 0.8326, 0.9988, 0.055], ["Ga", 0.6672, 0.1669, 0.0554], ["Ga", 0.8345, 0.5003, 0.0549], ["Ga", 0.9989, 0.8345, 0.0555], ["Ga", 0.0016, 0.3336, 0.0549], ["N", 0.0, 0.5, 0.0688], ["N", 0.1667, 0.8333, 0.0688], ["N", 0.0, 0.0, 0.0688], ["N", 0.1667, 0.3333, 0.0688], ["N", 0.3333, 0.6667, 0.0688], ["N", 0.3333, 0.1667, 0.0688], ["N", 0.5, 0.5, 0.0688], ["N", 0.6667, 0.8333, 0.0688], ["N", 0.5, 0.0, 0.0688], ["N", 0.6667, 0.3333, 0.0688], ["N", 0.8333, 0.6667, 0.0688], ["N", 0.8333, 0.1667, 0.0688], ["Ga", 0.0, 0.5, 0.1103], ["Ga", 0.1667, 0.8333, 0.1103], ["Ga", 0.0, 0.0, 0.1103], ["Ga", 0.1667, 0.3333, 0.1103], ["Ga", 0.3333, 0.6667, 0.1103], ["Ga", 0.3333, 0.1667, 0.1103], ["Ga", 0.5, 0.5, 0.1103], ["Ga", 0.6667, 0.8333, 0.1103], ["Ga", 0.5, 0.0, 0.1103], ["Ga", 0.6667, 0.3333, 0.1103], ["Ga", 0.8333, 0.6667, 0.1103], ["Ga", 0.8333, 0.1667, 0.1103], ["N", 0.1667, 0.6667, 0.1239], ["N", 0.3333, 1.0, 0.1239], ["N", 0.1667, 0.1667, 0.1239], ["N", 0.3333, 0.5, 0.1239], ["N", 0.5, 0.8333, 0.1239], ["N", 0.5, 0.3333, 0.1239], ["N", 0.6667, 0.6667, 0.1239], ["N", 0.8333, 1.0, 0.1239], ["N", 0.6667, 0.1667, 0.1239], ["N", 0.8333, 0.5, 0.1239], ["N", 0.0, 0.8333, 0.1239], ["N", 1.0, 0.3333, 0.1239], ["Ga", 0.1667, 0.6667, 0.1655], ["Ga", 0.3333, 1.0, 0.1655], ["Ga", 0.1667, 0.1667, 0.1655], ["Ga", 0.3333, 0.5, 0.1655], ["Ga", 0.5, 0.8333, 0.1655], ["Ga", 0.5, 0.3333, 0.1655], ["Ga", 0.6667, 0.6667, 0.1655], ["Ga", 0.8333, 1.0, 0.1655], ["Ga", 0.6667, 0.1667, 0.1655], ["Ga", 0.8333, 0.5, 0.1655], ["Ga", 0.0, 0.8333, 0.1655], ["Ga", 1.0, 0.3333, 0.1655], ["N", 0.0, 0.5, 0.1791], ["N", 0.1667, 0.8333, 0.1791], ["N", 0.0, 0.0, 0.1791], ["N", 0.1667, 0.3333, 0.1791], ["N", 0.3333, 0.6667, 0.1791], ["N", 0.3333, 0.1667, 0.1791], ["N", 0.5, 0.5, 0.1791], ["N", 0.6667, 0.8333, 0.1791], ["N", 0.5, 0.0, 0.1791], ["N", 0.6667, 0.3333, 0.1791], ["N", 0.8333, 0.6667, 0.1791], ["N", 0.8333, 0.1667, 0.1791], ["Ga", 0.0, 0.5, 0.2207], ["Ga", 0.1667, 0.8333, 0.2207], ["Ga", 0.0, 0.0, 0.2207], ["Ga", 0.1667, 0.3333, 0.2207], ["Ga", 0.3333, 0.6667, 0.2207], ["Ga", 0.3333, 0.1667, 0.2207], ["Ga", 0.5, 0.5, 0.2207], ["Ga", 0.6667, 0.8333, 0.2207], ["Ga", 0.5, 0.0, 0.2207], ["Ga", 0.6667, 0.3333, 0.2207], ["Ga", 0.8333, 0.6667, 0.2207], ["Ga", 0.8333, 0.1667, 0.2207], ["N", 0.1667, 0.6667, 0.2343], ["N", 0.3333, 1.0, 0.2343], ["N", 0.1667, 0.1667, 0.2343], ["N", 0.3333, 0.5, 0.2343], ["N", 0.5, 0.8333, 0.2343], ["N", 0.5, 0.3333, 0.2343], ["N", 0.6667, 0.6667, 0.2343], ["N", 0.8333, 1.0, 0.2343], ["N", 0.6667, 0.1667, 0.2343], ["N", 0.8333, 0.5, 0.2343], ["N", 0.0, 0.8333, 0.2343], ["N", 1.0, 0.3333, 0.2343], ["H", 0.3333, 1.0, 0.2559], ["H", 0.1667, 0.1667, 0.2559], ["H", 0.3333, 0.5, 0.2559], ["H", 0.5, 0.8333, 0.2559], ["H", 0.6667, 0.6667, 0.2559], ["H", 0.6667, 0.1667, 0.2559], ["H", 0.8333, 0.5, 0.2559], ["H", 0.0, 0.8333, 0.2559], ["H", 1.0, 0.3333, 0.2559], ["O", 0.83, 0.2079, 0.6323], ["O", 0.6623, 0.6633, 0.726], ["O", 0.5325, 0.4683, 0.8056], ["Hf", 0.5482, 0.8736, 0.667], ["O", 0.8439, 0.283, 0.8051], ["N", 0.3634, 0.8829, 0.7861], ["Si", 0.454, 0.0591, 0.7094], ["Hf", 0.6009, 0.0459, 0.8828], ["O", 0.1606, 0.5573, 0.6733], ["Hf", 0.743, 0.2395, 0.6638], ["O", 0.0442, 0.017, 0.6918], ["N", 0.0009, 0.0289, 0.9594], ["Hf", 0.7027, 0.6774, 0.9383], ["Hf", 0.4366, 0.6043, 0.7314], ["N", 0.0063, 0.4723, 0.9584], ["O", 0.9968, 0.1749, 0.7876], ["O", 0.9711, 0.2783, 0.738], ["Hf", 0.5119, 0.3447, 0.9376], ["Si", 0.7419, 0.6587, 0.6963], ["Hf", 0.0019, 0.8069, 0.7845], ["N", 0.307, 0.1372, 0.642], ["O", 0.6486, 0.9313, 0.8583], ["O", 0.5484, 0.7238, 0.7685], ["Hf", 0.7478, 0.8159, 0.7584], ["O", 0.0052, 0.5325, 0.8563], ["Hf", 0.7007, 0.39, 0.8793], ["O", 0.153, 0.5801, 0.9031], ["N", 0.6553, 0.837, 0.9567], ["O", 0.6884, 0.8517, 0.6333], ["O", 0.8199, 0.8375, 0.9108], ["O", 0.0735, 0.5926, 0.7307], ["Si", 0.8525, 0.1424, 0.8037], ["O", 0.6382, 0.5092, 0.6827], ["Hf", 0.0052, 0.907, 0.8909], ["O", 0.1512, 0.8466, 0.7535], ["O", 0.2013, 0.0294, 0.9066], ["O", 0.7604, 0.9696, 0.7368], ["O", 0.9026, 0.6873, 0.6967], ["O", 0.0265, 0.2441, 0.685], ["O", 0.4637, 0.6676, 0.6885], ["O", 0.4704, 0.4738, 0.6358], ["O", 0.3524, 0.302, 0.9115], ["O", 0.5242, 0.8881, 0.9133], ["O", 0.6709, 0.3261, 0.9612], ["Si", 0.0224, 0.5853, 0.8892], ["Si", 0.504, 0.8488, 0.9466], ["Hf", 0.5245, 0.9036, 0.7657], ["O", 0.3048, 0.0461, 0.7209], ["O", 0.7084, 0.0536, 0.6803], ["O", 0.8776, 0.457, 0.9047], ["Si", 0.6028, 0.5052, 0.8366], ["O", 0.5187, 0.3773, 0.8595], ["Hf", 0.1697, 0.163, 0.9354], ["O", 0.6553, 0.5131, 0.9127], ["O", 0.0141, 0.7277, 0.8914], ["O", 0.1879, 0.3469, 0.9563], ["O", 0.009, 0.0995, 0.9066], ["O", 0.3729, 0.7406, 0.7405], ["O", 0.9003, 0.0928, 0.8328], ["O", 0.1671, 0.7946, 0.6324], ["Hf", 0.3612, 0.1688, 0.8799], ["Hf", 0.3121, 0.9543, 0.6542], ["O", 0.3906, 0.4251, 0.7577], ["O", 0.1732, 0.3397, 0.6349], ["Hf", 0.8217, 0.3139, 0.9396], ["O", 0.5163, 0.0554, 0.7414], ["O", 0.2184, 0.1553, 0.8531], ["O", 0.2377, 0.4573, 0.7228], ["O", 0.3825, 0.679, 0.6341], ["Hf", 0.3279, 0.0261, 0.7676], ["O", 0.1541, 0.9937, 0.798], ["Si", 0.8225, 0.8427, 0.6463], ["O", 0.839, 0.1687, 0.9633], ["Si", 0.4112, 0.3513, 0.786], ["O", 0.8412, 0.7152, 0.6345], ["N", 0.4224, 0.9259, 0.6877], ["O", 0.8848, 0.4148, 0.6841], ["O", 0.564, 0.2436, 0.9068], ["N", 0.0103, 0.6359, 0.794], ["O", 0.4388, 0.2251, 0.7797], ["Hf", 0.1857, 0.6703, 0.766], ["O", 0.9224, 0.82, 0.7455], ["O", 0.9496, 0.9102, 0.8509], ["O", 0.834, 0.8252, 0.7977], ["O", 0.1527, 0.8293, 0.6824], ["O", 0.9575, 0.5238, 0.631], ["Hf", 0.9463, 0.1051, 0.7177], ["O", 0.5344, 0.5118, 0.9612], ["Hf", 0.049, 0.4324, 0.7086], ["Hf", 0.4933, 0.3392, 0.6626], ["O", 0.7134, 0.2411, 0.8626], ["O", 0.2521, 0.2856, 0.7992], ["O", 0.6435, 0.6622, 0.8447], ["O", 0.7105, 0.9949, 0.794], ["O", 0.4258, 0.0397, 0.8698], ["Hf", 0.0217, 0.6281, 0.665], ["O", 0.4887, 0.9713, 0.6344], ["O", 0.319, 0.3358, 0.6795], ["O", 0.767, 0.8036, 0.6792], ["O", 0.5416, 0.2029, 0.6897], ["N", 0.3538, 0.6943, 0.9579], ["Hf", 0.1412, 0.1774, 0.6615], ["O", 0.8428, 0.6842, 0.9622], ["O", 0.1727, 0.4969, 0.7795], ["O", 0.1048, 0.1363, 0.7412], ["O", 0.9673, 0.9915, 0.6367], ["O", 0.3426, 0.1909, 0.9614], ["O", 0.6342, 0.309, 0.6371], ["Hf", 0.19, 0.5256, 0.9403], ["Hf", 0.84, 0.0205, 0.9342], ["Hf", 0.3198, 0.5199, 0.6604], ["O", 0.7511, 0.4987, 0.8368], ["Hf", 0.1583, 0.3252, 0.7614], ["O", 0.5071, 0.9818, 0.9626], ["Hf", 0.7563, 0.8698, 0.8367], ["Hf", 0.0819, 0.8852, 0.7147], ["O", 0.7739, 0.1484, 0.9126], ["Hf", 0.0962, 0.1109, 0.8212], ["Hf", 0.908, 0.4744, 0.8203]]}, "definitions": "The barrier for holes is the channel's valence edge less the insulator's, and that for electrons is the insulator's conduction edge less the channel's. By our own rule, the glass's valence edge passes over one filled level for every 20 anions, which in oxides usually puts it 0.2 to 0.7 eV under the highest, and with nitrogen can put it further. Its conduction edge passes over up to as many empty levels that are spread over fewer than ten atoms.", "run_times": ["r²SCAN and HSE06 on the channel's crystal (4 atoms): 11 s on 16 vCPUs (Intel Xeon).", "melt, quench and vibrations of the glass with PET-MAD, 6 runs (102 atoms): 1,653 to 2,771 s each on 4 vCPUs (AMD EPYC).", "r²SCAN relaxation of the glass in the DFT code, 6 runs (102 atoms): 158 to 763 s each on 16 vCPUs (AMD EPYC, Intel Xeon).", "levels of the glass in the DFT code, once with HSE06 and twice with dielectric-dependent PBE0, 6 runs (102 atoms): 410 to 1,127 s each on 16 vCPUs (AMD EPYC, Intel Xeon).", "melt and quench of the insulator on the channel with PET-MAD, 10 runs (287 atoms): 682 to 1,958 s each on 16 vCPUs (AMD EPYC, Intel Xeon).", "r²SCAN relaxation of the stack in the DFT code, 10 runs (377 atoms): 469 to 1,076 s each on 16 vCPUs (AMD EPYC, Intel Xeon)."]}